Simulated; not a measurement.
{"formula": "Cu6AlSi", "space_group": "P4/mmm", "property": "Bader charges", "method": {"name": "r²SCAN, with Bader's analysis of the density", "program": "our DFT code", "known_error": "In our tests on over 100 crystals, our DFT code's and VASP's mean charges of an element differed by 0.01 e in the median, and by about 0.3 e at most, in perchlorates, where our DFT code's match a calculation with all the electrons."}, "notes": ["Sites are numbered by element in the order of the structure's list, and are given only where an element's atoms differ by 0.05 e or more.", "A Bader charge is not an oxidation state: in a salt it's usually smaller, and in an alloy it also counts how the atoms share the space.", "Our own script averages the atoms' charges, and gives any maximum of the density on a bond between two like atoms of a non-metal or metalloid to those atoms.", "Electrons between the atoms, as in an electride, count as an atom's unless the density has a maximum there."], "caution": "The crystal's structure or ground state is in some doubt; see the notes after the results.", "structure": {"cell": {"a": 3.617, "c": 7.234}, "sites": [["Cu", "1a", 0, 0, 0], ["Cu", "1b", 0, 0, 0.5], ["Cu", "4i", 0, 0.5, 0.2559], ["Al", "1c", 0.5, 0.5, 0], ["Si", "1d", 0.5, 0.5, 0.5]], "relaxed_in": "r²SCAN", "starting_structure": "a calculated one from the Alexandria database"}, "values": {"mean_charges_e": {"Cu": -0.27, "Al": 1.64, "Si": 0.0}, "charges_of_unlike_sites_e": {"Cu1": -0.56, "Cu2": -0.01, "Cu3": -0.27}, "mean_basin_volumes_Å3": {"Cu": 12.4, "Al": 7.1, "Si": 13.3}}, "ground_state": {"method": "r²SCAN", "program": "our DFT code", "energy_above_hull_meV_per_atom": 22, "magnetic_order": "none"}, "notes_on_the_results": {"notes": ["The remaining notes are on the crystal's structure and ground state.", "Another structure of this formula, one built by analogy with a form of Cu₆AlGe, in space group Pmm2, lies 10 meV per atom below the crystal."]}, "run_times": {"this_property": ["Our DFT code, r²SCAN single point with Bader charges (8 atoms, 968 k-points): 22 s on 4 vCPUs (AMD EPYC)."]}}